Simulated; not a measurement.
{"formula": "C2H8N4O3", "space_group": "P2_1/c", "property": "electric field gradients and quadrupole couplings", "method": {"name": "r²SCAN+rVV10", "program": "dft", "known_error": "In our tests on 74 crystals, 83 quadrupole couplings of various elements lay typically 10% from the measured ones, and within 25% four times in five, though small ones can be far off."}, "notes": ["The gradients are for atoms at rest. Vzz is the tensor's principal value of largest size. A coupling is the size of eQVzz/h, for the isotope's tabulated quadrupole moment Q (Stone, IAEA, INDC(NDS)-0833, 2021). A site's number counts its element's sites in the structure's order.", "Our tests had no ²H, and no ¹⁴N in a molecule. Where water or a CH₃, NH₃ or NH₄ group turns, a measured coupling is an average, and can be far smaller.", "The remaining notes are on the crystal's structure and ground state.", "In a crystal of molecules, the gap in r²SCAN+rVV10 was typically 35 to 45% narrower than by G₀W₀ in our tests."], "caution": "Some of these results are doubtful; see the notes after them.", "structure": {"cell": {"a": 8.885, "b": 4.858, "c": 12.971, "beta": 91.72}, "sites": [["C", "4e", 0.1833, -0.0185, 0.2313], ["C", "4e", 0.2406, 0.0238, 0.4825], ["H", "4e", 0.0633, 0.2351, 0.4183], ["H", "4e", 0.0643, 0.7887, 0.8224], ["H", "4e", 0.1265, 0.1532, 0.0417], ["H", "4e", 0.3244, 0.1314, 0.6233], ["H", "4e", 0.3336, 0.6943, 0.4034], ["H", "4e", 0.4124, 0.6557, 0.0679], ["H", "4e", 0.3958, 0.1968, 0.8237], ["H", "4e", 0.4617, 0.508, 0.6687], ["O", "4e", 0.0882, 0.5451, 0.6579], ["O", "4e", 0.3036, 0.1223, 0.2283], ["O", "4e", 0.4553, 0.0793, 0.8716], ["N", "4e", 0.1377, 0.2208, 0.479], ["N", "4e", 0.1494, 0.647, 0.8224], ["N", "4e", 0.2511, 0.6561, 0.9042], ["N", "4e", 0.3371, 0.4976, 0.062]], "relaxed_in": "r²SCAN+rVV10", "starting_structure": "a measured one from the Crystallography Open Database"}, "values": {"sites": {"C1": {"Vzz_1e21_V_per_m2": 2.93, "asymmetry": 0.24}, "C2": {"Vzz_1e21_V_per_m2": 2.65, "asymmetry": 0.22}, "H1": {"Vzz_1e21_V_per_m2": 3.31, "asymmetry": 0.17, "isotope": "2H", "quadrupole_coupling_size_MHz": 0.229, "highest_NQR_line_MHz": 0.181}, "H2": {"Vzz_1e21_V_per_m2": 3.03, "asymmetry": 0.25, "isotope": "2H", "quadrupole_coupling_size_MHz": 0.21, "highest_NQR_line_MHz": 0.17}, "H3": {"Vzz_1e21_V_per_m2": 2.87, "asymmetry": 0.23, "isotope": "2H", "quadrupole_coupling_size_MHz": 0.198, "highest_NQR_line_MHz": 0.16}, "H4": {"Vzz_1e21_V_per_m2": 2.98, "asymmetry": 0.22, "isotope": "2H", "quadrupole_coupling_size_MHz": 0.206, "highest_NQR_line_MHz": 0.166}, "H5": {"Vzz_1e21_V_per_m2": 2.62, "asymmetry": 0.28, "isotope": "2H", "quadrupole_coupling_size_MHz": 0.181, "highest_NQR_line_MHz": 0.149}, "H6": {"Vzz_1e21_V_per_m2": 3.08, "asymmetry": 0.2, "isotope": "2H", "quadrupole_coupling_size_MHz": 0.213, "highest_NQR_line_MHz": 0.17}, "H7": {"Vzz_1e21_V_per_m2": 3.2, "asymmetry": 0.12, "isotope": "2H", "quadrupole_coupling_size_MHz": 0.221, "highest_NQR_line_MHz": 0.173}, "H8": {"Vzz_1e21_V_per_m2": 3.45, "asymmetry": 0.09, "isotope": "2H", "quadrupole_coupling_size_MHz": 0.239, "highest_NQR_line_MHz": 0.185}, "O1": {"Vzz_1e21_V_per_m2": -11.6, "asymmetry": 0.99, "isotope": "17O", "quadrupole_coupling_size_MHz": 7.16, "highest_NQR_line_MHz": 1.9}, "O2": {"Vzz_1e21_V_per_m2": 11.9, "asymmetry": 0.98, "isotope": "17O", "quadrupole_coupling_size_MHz": 7.35, "highest_NQR_line_MHz": 1.95}, "O3": {"Vzz_1e21_V_per_m2": -11.9, "asymmetry": 0.93, "isotope": "17O", "quadrupole_coupling_size_MHz": 7.34, "highest_NQR_line_MHz": 1.96}, "N1": {"Vzz_1e21_V_per_m2": -7.53, "asymmetry": 0.44, "Vzz_axis": "at 88° to the line to its nearest atom, an H", "isotope": "14N", "quadrupole_coupling_size_MHz": 3.72, "highest_NQR_line_MHz": 3.2}, "N2": {"Vzz_1e21_V_per_m2": -12.2, "asymmetry": 0.67, "Vzz_axis": "at 83° to the line to its nearest atom, an H", "isotope": "14N", "quadrupole_coupling_size_MHz": 6.03, "highest_NQR_line_MHz": 5.53}, "N3": {"Vzz_1e21_V_per_m2": -11.9, "asymmetry": 0.62, "Vzz_axis": "at 90° to the line to its nearest atom, an H", "isotope": "14N", "quadrupole_coupling_size_MHz": 5.91, "highest_NQR_line_MHz": 5.34}, "N4": {"Vzz_1e21_V_per_m2": -7.85, "asymmetry": 0.43, "Vzz_axis": "at 87° to the line to its nearest atom, an H", "isotope": "14N", "quadrupole_coupling_size_MHz": 3.88, "highest_NQR_line_MHz": 3.33}}}, "ground_state": {"method": "r²SCAN+rVV10", "program": "dft", "energy_above_hull_meV_per_atom": 78, "magnetic_order": "none"}, "notes_on_the_results": {"notes": ["By Löwdin's projections, N2's p orbital along the axis of Vzz holds 1.71 electrons, and the two across it 1.16 each on average; N3's p orbital along the axis of Vzz holds 1.69 electrons, and the two across it 1.16 each on average; N4's p orbital along the axis of Vzz holds 1.68 electrons, and the two across it 1.29 each on average. These counts move charge from anions to cations, so they compare only between sites with like neighbours, and to about 0.03 electron. In our tests such counts followed large changes of a gradient, but not always those of about 10%.", "Where the asymmetry is near 1, Vzz's sign and axis say little."]}, "run_times": {"this_property": ["r²SCAN+rVV10 single point with electric field gradients (68 atoms, 72 k-points): 28 s on 16 vCPUs (Intel Xeon).", "r²SCAN+rVV10 single point (68 atoms, 72 k-points): 35 s on 16 vCPUs (Intel Xeon).", "Together these used 17 vCPU-minutes."]}}